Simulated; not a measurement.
{"material": "amorphous SiO₂/largely crystalline HfO₂ with an oxide layer of 75% Pb and 25% V", "family": "dipole layers between amorphous silica and largely crystalline hafnia", "design": {"dopant": "Pb", "codopant": "V", "share": 25}, "added_cations_1e14_per_cm2": {"Pb": 5.44, "V": 1.81}, "method": "Learned potentials made this structure. NEP89 quenched the two films, and PET-MAD relaxed them, and then, with every mass set to 25 u, melted the middle of the stack at 5000 K, held it at 3200 K for 4.5 ps, cooled it to 1400 K in 9 ps and then to 100 K, and relaxed it. r²SCAN at 500 eV (PAW, Γ point, dipole correction) then relaxed it for up to 12 steps, towards 0.12 eV/Å. Atoms tagged 0 stayed where the potentials put them, and those tagged 2 moved as one body. The undoped stacks' and crystalline oxides' values were calculated beforehand in the DFT code, with the same PAW files. A threshold shift is the vacuum step of a blank, which is the same stack with a layer of HfO₂, less this stack's.", "check_against_measurements": "This method missed its check: for six elements, differences between mean shifts were 0.32 V off, where 0.25 was allowed and predicting no change gives 0.44. That supports a large change's direction, and not its size. The other quantities are unchecked. No measured shift was compared for Pb. No measured shift was compared for V.", "limits": "There is no silicon channel, gate metal or fixed charge, and the layer was put at the interface by hand. The potentials have no explicit long-range electrostatics. PET-MAD's energies favour large dipoles more than r²SCAN's do, so it probably exaggerates differences between layers. The slab's free faces can set its gap. The melt's height is fixed by an assumed volume for each oxide, which the added thickness mostly repeats.", "note": "This is one small glass. Its step scatters from glass to glass by 0.6 to 1.2 V, depending on the layer, so only the mean of many is a prediction. A state's shares are as the DFT code divides it among the atoms, and another division would give other shares.", "zero_of_the_shifts": "The blank only adds HfO₂ to HfO₂, which should shift nothing, yet its vacuum step lies 0.26 ± 0.05 V from that of the stack with no layer, for an unknown cause. So the zero of these shifts is unsure by about that much, and those from the blank were mostly more negative than the measured ones.", "threshold_shift_of_all_cells_V": {"mean": -0.784, "standard_error": 0.07, "cells": 127, "mean_from_the_stack_with_no_layer": -0.523}, "r2SCAN": {"vacuum_step_hafnia_less_silica_eV": -0.587, "slab_gap_eV": 3.313, "highest_filled_state_shares": {"O": 0.94, "Si": 0.0, "Hf": 0.04, "Pb": 0.01, "V": 0.0}, "lowest_empty_state_shares": {"O": 0.27, "Si": 0.0, "Hf": 0.03, "Pb": 0.09, "V": 0.61}, "threshold_shift_V": -0.796, "largest_force_left_eV_per_angstrom": 0.114, "dopants": {"Pb": {"effective_coordination_number": 3.9, "oxygen_bond_angstrom": 2.382, "share_of_its_oxygens_on_Si": 0.23, "share_of_its_oxygens_on_Hf": 0.73}, "V": {"effective_coordination_number": 3.9, "oxygen_bond_angstrom": 1.71, "share_of_its_oxygens_on_Si": 0.0, "share_of_its_oxygens_on_Hf": 0.62}}, "Si_O_Si_bridges": 46, "oxygens_on_one_Si": 4, "O_O_bonds": 0}, "structure_from_the_learned_potentials": {"cell_angstrom": [10.5, 10.5, 30.0], "elements": "O O O O O O O O Si O Si O O O Si O Si O O Si O Si O O Si Si Si O O O Si O O O Si O Si O O O Si O O O O O O O O Si Si Si Si O Si O O O O Si O O Si O Si O Si O O O Si Si Hf O O Hf Hf O O O O Hf O O O O O Hf O Hf O O O O Hf O O Hf O Hf O Hf O O O O O O Hf O O O O Hf Hf Hf O Hf O O Hf O O O Hf O Hf O O O Hf Hf O O Hf O Hf O O O Hf O Hf O Pb O Pb O O Pb Pb O O O O V O O O V Pb O Pb", "tags": "0010101011011011001010000001111001010101011010001010001011110011101010112121222212122121111211212112121222112222121121221121221221221121111212111111111111111111111", "positions_angstrom": [[5.346, 7.885, 5.654], [6.791, 5.822, 6.055], [6.399, 7.707, 9.987], [0.037, 2.566, 6.87], [6.118, 5.835, 12.367], [3.437, 4.273, 8.289], [8.778, 5.521, 12.262], [1.665, 0.792, 5.902], [3.829, 9.041, 11.386], [7.222, 1.954, 10.487], [1.586, 2.216, 6.664], [7.342, 4.844, 10.167], [0.477, 9.182, 11.054], [2.336, 8.826, 7.4], [7.578, 0.558, 9.722], [1.704, 3.427, 10.056], [7.77, 0.373, 6.503], [4.191, 5.452, 6.03], [7.298, 3.482, 12.514], [1.474, 7.513, 7.877], [5.199, 1.947, 12.331], [8.383, 5.905, 6.324], [7.542, 0.557, 8.098], [5.347, 9.317, 7.85], [9.937, 8.491, 6.114], [5.214, 8.133, 8.965], [2.143, 9.734, 6.039], [0.377, 3.941, 12.176], [5.195, 8.682, 12.155], [3.944, 8.6, 9.835], [10.135, 0.011, 11.42], [5.153, 6.782, 8.05], [8.458, 3.424, 8.189], [2.63, 2.464, 12.278], [2.932, 2.97, 9.104], [3.428, 0.091, 11.535], [5.375, 6.476, 6.453], [6.493, 10.101, 10.455], [8.534, 5.994, 7.949], [2.62, 8.072, 11.901], [9.028, 3.075, 6.691], [1.861, 6.528, 18.791], [9.901, 4.97, 9.92], [8.937, 9.77, 6.204], [0.563, 6.564, 11.752], [9.098, 7.178, 5.577], [3.725, 9.862, 5.598], [1.899, 6.135, 7.097], [9.032, 0.091, 10.251], [8.52, 4.809, 9.06], [6.608, 8.677, 11.29], [2.922, 4.879, 6.858], [5.168, 9.394, 6.222], [10.449, 7.977, 7.568], [8.553, 0.384, 14.05], [0.84, 8.941, 5.335], [7.899, 8.431, 12.131], [0.474, 1.393, 11.272], [9.754, 10.418, 13.003], [1.256, 2.773, 11.464], [6.382, 10.398, 5.789], [2.355, 1.893, 8.05], [1.283, 7.801, 10.988], [4.025, 2.24, 10.04], [6.795, 2.028, 12.067], [8.192, 1.866, 5.995], [3.846, 1.65, 11.553], [2.261, 3.598, 6.066], [1.584, 7.309, 9.482], [8.988, 4.465, 5.84], [10.171, 5.244, 11.481], [7.283, 4.95, 11.804], [3.89, 2.433, 24.24], [9.166, 7.116, 20.51], [2.602, 4.186, 24.61], [2.891, 2.206, 20.466], [1.225, 4.185, 23.14], [0.103, 9.436, 22.843], [7.883, 5.928, 22.649], [7.877, 9.43, 22.649], [1.753, 2.019, 18.861], [3.887, 9.433, 24.241], [3.063, 4.534, 14.816], [5.356, 5.934, 22.842], [5.041, 7.683, 24.661], [6.844, 4.188, 20.962], [2.629, 9.434, 22.657], [7.603, 9.449, 17.1], [4.743, 3.222, 16.822], [8.146, 2.102, 16.928], [8.982, 1.591, 15.02], [7.847, 7.682, 24.601], [6.405, 9.578, 18.735], [10.013, 5.437, 18.528], [1.224, 7.686, 23.142], [3.871, 0.219, 20.18], [2.596, 0.684, 24.612], [2.23, 9.46, 20.505], [1.311, 7.644, 21.022], [3.893, 5.933, 24.238], [7.38, 6.717, 15.56], [6.476, 4.185, 23.135], [8.926, 0.351, 17.738], [10.288, 7.686, 24.665], [5.043, 4.184, 24.662], [2.599, 7.686, 24.613], [8.215, 4.033, 16.202], [7.216, 5.587, 18.577], [9.136, 9.433, 24.233], [2.633, 5.937, 22.656], [0.105, 2.436, 22.844], [5.352, 9.436, 22.845], [4.578, 5.447, 19.805], [9.138, 2.434, 24.233], [5.495, 4.322, 18.472], [5.53, 9.481, 20.432], [5.039, 0.685, 24.664], [0.013, 7.44, 19.165], [7.846, 0.686, 24.598], [10.286, 0.684, 24.662], [8.669, 5.832, 16.987], [8.235, 9.588, 14.997], [7.849, 4.187, 24.611], [6.415, 7.696, 21.016], [6.469, 0.685, 23.132], [7.879, 2.442, 22.65], [7.66, 2.428, 20.475], [0.108, 5.936, 22.849], [10.29, 4.183, 24.664], [1.482, 0.722, 21.103], [1.222, 0.685, 23.14], [9.137, 5.932, 24.236], [6.592, 0.717, 21.004], [9.508, 2.875, 20.044], [6.472, 7.685, 23.132], [3.837, 8.135, 20.366], [2.93, 6.228, 20.442], [9.008, 7.899, 17.68], [0.984, 9.251, 18.933], [2.631, 2.431, 22.658], [7.511, 6.153, 20.499], [5.353, 2.436, 22.844], [0.472, 3.654, 18.932], [10.183, 2.692, 17.286], [3.987, 5.732, 12.882], [5.711, 8.547, 16.507], [8.976, 7.647, 13.876], [2.024, 4.261, 17.277], [7.396, 0.878, 13.017], [10.356, 3.647, 15.103], [2.042, 6.406, 16.454], [4.488, 2.781, 19.449], [4.608, 7.003, 14.577], [6.68, 0.771, 16.519], [7.032, 2.755, 18.555], [3.123, 3.476, 16.143], [1.839, 4.139, 20.612], [2.526, 1.989, 15.765], [5.0, 5.848, 17.023], [5.649, 6.982, 15.899], [0.717, 0.515, 17.313], [10.334, 5.913, 15.831], [4.703, 0.956, 17.571]]}, "structure_after_r2SCAN": {"cell_angstrom": [10.5, 10.5, 30.0], "elements": "O O O O O O O O Si O Si O O O Si O Si O O Si O Si O O Si Si Si O O O Si O O O Si O Si O O O Si O O O O O O O O Si Si Si Si O Si O O O O Si O O Si O Si O Si O O O Si Si Hf O O Hf Hf O O O O Hf O O O O O Hf O Hf O O O O Hf O O Hf O Hf O Hf O O O O O O Hf O O O O Hf Hf Hf O Hf O O Hf O O O Hf O Hf O O O Hf Hf O O Hf O Hf O O O Hf O Hf O Pb O Pb O O Pb Pb O O O O V O O O V Pb O Pb", "tags": "0010101011011011001010000001111001010101011010001010001011110011101010112121222212122121111211212112121222112222121121221121221221221121111212111111111111111111111", "positions_angstrom": [[5.346, 7.885, 5.654], [6.791, 5.822, 6.055], [6.41, 7.731, 9.974], [0.037, 2.566, 6.87], [6.192, 5.902, 12.398], [3.437, 4.273, 8.289], [8.826, 5.573, 12.242], [1.665, 0.792, 5.902], [3.856, 9.083, 11.384], [7.243, 1.987, 10.475], [1.586, 2.216, 6.664], [7.355, 4.871, 10.174], [0.489, 9.199, 11.008], [2.336, 8.826, 7.4], [7.597, 0.588, 9.722], [1.72, 3.461, 10.047], [7.77, 0.373, 6.503], [4.191, 5.452, 6.03], [7.352, 3.53, 12.505], [1.474, 7.513, 7.877], [5.236, 2.008, 12.315], [8.383, 5.905, 6.324], [7.542, 0.557, 8.098], [5.347, 9.317, 7.85], [9.937, 8.491, 6.114], [5.214, 8.133, 8.965], [2.143, 9.734, 6.039], [0.39, 3.957, 12.154], [5.223, 8.708, 12.136], [3.954, 8.621, 9.836], [10.177, 0.047, 11.376], [5.153, 6.782, 8.05], [8.458, 3.424, 8.189], [2.659, 2.507, 12.274], [2.932, 2.97, 9.104], [3.469, 0.132, 11.546], [5.375, 6.476, 6.453], [6.519, 10.129, 10.448], [8.534, 5.994, 7.949], [2.631, 8.134, 11.9], [9.028, 3.075, 6.691], [1.942, 6.759, 18.698], [9.914, 4.976, 9.9], [8.937, 9.77, 6.204], [0.616, 6.574, 11.724], [9.098, 7.178, 5.577], [3.725, 9.862, 5.598], [1.899, 6.135, 7.097], [9.068, 0.142, 10.215], [8.52, 4.809, 9.06], [6.634, 8.703, 11.274], [2.922, 4.879, 6.858], [5.168, 9.394, 6.222], [10.449, 7.977, 7.568], [8.642, 0.513, 14.022], [0.84, 8.941, 5.335], [7.944, 8.471, 12.083], [0.538, 1.412, 11.215], [9.804, 10.488, 12.957], [1.287, 2.801, 11.454], [6.382, 10.398, 5.789], [2.355, 1.893, 8.05], [1.313, 7.829, 10.975], [4.035, 2.252, 10.029], [6.834, 2.084, 12.059], [8.192, 1.866, 5.995], [3.879, 1.692, 11.555], [2.261, 3.598, 6.066], [1.613, 7.318, 9.474], [8.988, 4.465, 5.84], [10.202, 5.267, 11.457], [7.329, 5.001, 11.814], [3.966, 2.691, 24.146], [9.229, 7.355, 20.412], [2.677, 4.444, 24.516], [2.967, 2.448, 20.381], [1.301, 4.443, 23.047], [0.178, 9.694, 22.75], [7.958, 6.186, 22.556], [7.953, 9.688, 22.555], [1.848, 2.264, 18.762], [3.963, 9.691, 24.147], [3.19, 4.686, 14.696], [5.432, 6.192, 22.749], [5.117, 7.941, 24.568], [6.913, 4.43, 20.862], [2.705, 9.692, 22.564], [7.699, 9.678, 17.056], [4.826, 3.451, 16.765], [8.234, 2.324, 16.848], [9.1, 1.749, 14.94], [7.923, 7.94, 24.508], [6.446, 9.83, 18.651], [10.101, 5.664, 18.443], [1.3, 7.944, 23.048], [3.928, 0.47, 20.078], [2.672, 0.942, 24.518], [2.293, 9.715, 20.413], [1.368, 7.895, 20.922], [3.968, 6.191, 24.144], [7.44, 6.835, 15.431], [6.552, 4.443, 23.042], [9.011, 0.588, 17.69], [10.363, 7.944, 24.572], [5.119, 4.442, 24.569], [2.675, 7.944, 24.52], [8.33, 4.246, 16.119], [7.312, 5.807, 18.506], [9.211, 9.691, 24.139], [2.708, 6.195, 22.563], [0.181, 2.694, 22.75], [5.427, 9.694, 22.752], [4.653, 5.711, 19.711], [9.213, 2.693, 24.14], [5.582, 4.554, 18.416], [5.59, 9.731, 20.356], [5.114, 0.943, 24.571], [0.091, 7.673, 19.087], [7.921, 0.944, 24.504], [10.362, 0.942, 24.568], [8.736, 6.049, 16.929], [8.343, 9.725, 14.975], [7.924, 4.445, 24.517], [6.491, 7.956, 20.918], [6.544, 0.943, 23.039], [7.955, 2.7, 22.556], [7.73, 2.667, 20.39], [0.184, 6.194, 22.755], [10.366, 4.441, 24.57], [1.548, 0.974, 21.008], [1.298, 0.943, 23.046], [9.213, 6.19, 24.142], [6.654, 0.964, 20.911], [9.579, 3.109, 19.948], [6.547, 7.943, 23.038], [3.897, 8.378, 20.297], [3.01, 6.484, 20.356], [9.07, 8.117, 17.59], [1.062, 9.485, 18.829], [2.706, 2.689, 22.564], [7.577, 6.403, 20.425], [5.429, 2.694, 22.751], [0.55, 3.884, 18.861], [10.279, 2.914, 17.211], [4.052, 5.842, 12.832], [5.858, 8.736, 16.395], [9.056, 7.771, 13.849], [2.101, 4.496, 17.146], [7.447, 0.943, 13.006], [10.471, 3.875, 15.068], [2.126, 6.638, 16.367], [4.582, 3.024, 19.388], [4.642, 7.195, 14.491], [6.781, 0.997, 16.415], [7.115, 2.98, 18.465], [3.223, 3.677, 16.057], [1.905, 4.379, 20.517], [2.651, 2.174, 15.715], [5.104, 6.07, 16.938], [5.727, 7.176, 15.781], [0.814, 0.752, 17.226], [10.419, 6.137, 15.778], [4.799, 1.175, 17.494]]}, "run_times": ["melt and quench of 2 cells with the learned potential PET-MAD, 64 runs (163 atoms): 3,244 to 5,828 s each on 4 vCPUs (AMD EPYC, Intel Xeon).", "r²SCAN relaxation, 127 runs (163 atoms): 108 to 819 s each on 16 vCPUs (AMD EPYC, Intel Xeon).", "HSE06 single point, 4 runs (163 atoms): 756 to 891 s each on 16 vCPUs (AMD EPYC)."]}